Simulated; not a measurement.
{"formula": "BaNb2O6", "space_group": "C222_1", "property": "barrier to an ion's migration", "of": {"ion": "O", "charge": -2, "mechanism": "vacancy", "path": "the easiest that leads in all three directions"}, "method": {"name": "r²SCAN in a supercell, on paths from nudged elastic bands in the learned potential PET-OMat", "program": "The DFT code, with UPET 0.3.1 and ASE 3.30 for the paths", "known_error": "For doubly charged ions in crystals without moments we have compared only four barriers with measurements, which plain r²SCAN missed by 0.1 to 0.3 eV, three of them too low."}, "notes": ["The barrier is the least energy, above the lowest form of one isolated vacancy, at which the hops that were found join into one network in three directions. The energy to make the vacancy, its binding to other defects, and zero-point motion are left out.", "The potential's own figures and the size corrections come from structures that the learned potential PET-OMat relaxed and DFT didn't. The potential was trained on PBE, and has no notion of charge.", "Each energy has its own size correction, for the strain between the defect and its periodic copies, which the potential finds in a cell of 324 atoms.", "The limiting hop is that of DFT's path, and needn't be the one that sets the potential's own barrier.", "Within one search, any second potential only recalculates the energies, with no atom moved, and its figures aren't given here.", "An element's sites are numbered in the order in which the structure lists them.", "The search follows a limited number of forms and hops, and can miss a lower path.", "Fixed settings of the search for hops, unless a run says otherwise: BFGS relaxes the defect's forms to 0.015 eV/Å or for 150 steps, whichever comes first. Each hop is first relaxed halfway along, in up to 5 of the roomiest ways past the atoms in between. Only hops that may bear on a barrier, and a few more, get a band, by one of those ways. Another way gets one only if its middle lies below that band's top, so a lower way can be missed. A band starts with 5 to 9 images between its ends, and has springs of 1 eV/Å² and the improved tangent. FIRE moves it to 0.3 eV/Å or for 25 steps, and then, with its top image climbing and looser limits for the others, to 0.04 eV/Å or for 80 steps. A band that passes a resting place is split there. A top image that hasn't settled is then moved on its own, by BFGS. A hop is given up if its ends relax to other places, if over 0.12 eV/Å is left on its top image, or if an atom jumps over 2.2 Å between images. In a larger cell BFGS relaxes each form and saddle to 0.01 eV/Å or for 110 steps, with a saddle kept from moving along its unstable mode, or along its band if none is found. It counts as lost there if its fastest atom's distance to one of its 4 nearest neighbours changes by over 0.3 Å. Any band still running 120 minutes into the search is stopped, and so is any relaxation at 180 minutes.", "Fixed settings of the denser bands in PET-OMat: up to 12 hops that still have no saddle, and may decide the easiest path or the barrier that was asked for, get such bands from two starts, and keep the lower. Those have 7 to 35 images between their ends, whatever number the run has set, and springs of 5 eV/Å². FIRE moves them whole for up to 250 steps, and only then do their top images climb, by BFGS. They are given up 220 minutes into the search, and in this potential the search's other two limits on time are 180 minutes longer than usual.", "Fixed settings of DFT's correction of a hop: it takes up to 10 quasi-Newton steps, which start from the potential's force constants and move no atom over 0.2 Å. They end once the next is predicted to change the energy by under 0.02 eV, or 0.06 after the last that is allowed, and that change is added. A saddle whose first forces reach 0.15 eV/Å (rms) is also tested by a step off it, if any step is left.", "The remaining notes are on the crystal's structure and ground state.", "A real form can lie above another if it is made at high pressure or temperature. DFT can also misrank two forms, as r²SCAN puts rutile above anatase, and hcp Co above bcc.", "In a wide-gap oxide of Ti, V, Nb, Ta, Mo or W, the gap in r²SCAN is typically 0 to 15% below the measured edge of absorption, by our tests."], "structure": {"cell": {"a": 7.821, "b": 12.28, "c": 10.34}, "sites": [["Ba", "4b", 0, 0.0735, 0.25], ["Ba", "4b", 0, 0.6304, 0.25], ["Nb", "8c", 0.2284, 0.3617, 0.0722], ["Nb", "8c", 0.2318, 0.1431, 0.9228], ["O", "4a", 0.1979, 0, 0], ["O", "4a", 0.8089, 0, 0], ["O", "8c", -0.0003, 0.3799, 0.4649], ["O", "8c", -0.0021, 0.1589, 0.6146], ["O", "8c", 0.2197, 0.201, 0.3914], ["O", "8c", 0.2147, 0.4189, 0.25], ["O", "8c", 0.2191, 0.2035, 0.1078]], "relaxed_in": "r²SCAN", "starting_structure": "a measured one from the Crystallography Open Database"}, "values": {"barrier_in_all_three_directions_eV": 1.88, "hops_calculated_in_DFT": [{"between": "O4 and O5", "length_Å": 2.77, "direction": "along ⟨210⟩", "saddle_above_the_lowest_form_eV": 1.51}, {"between": "O4 and O7", "length_Å": 2.79, "direction": "along ⟨210⟩", "saddle_above_the_lowest_form_eV": 1.54}, {"between": "O4 and O1", "length_Å": 2.75, "saddle_above_the_lowest_form_eV": 1.55}, {"between": "O4 and O2", "length_Å": 2.74, "saddle_above_the_lowest_form_eV": 1.63}, {"between": "O3 and O1", "length_Å": 2.81, "saddle_above_the_lowest_form_eV": 1.68}, {"between": "O3 and O5", "length_Å": 2.89, "saddle_above_the_lowest_form_eV": 1.76}, {"between": "O3 and O7", "length_Å": 2.86, "saddle_above_the_lowest_form_eV": 1.8}, {"between": "O5 and O2", "length_Å": 2.72, "saddle_above_the_lowest_form_eV": 1.88}, {"between": "O7 and O1", "length_Å": 2.74, "saddle_above_the_lowest_form_eV": 1.91}, {"between": "O3 and O7", "length_Å": 2.84, "saddle_above_the_lowest_form_eV": 2.03}], "energy_above_the_lowest_form_eV": {"the form that turned up along a path": 0.0, "O4": 0.27, "O7": 1.54, "O1": 1.55, "O2": 1.63}, "neighbours_of_the_moving_ion": {"at_the_limiting_saddle": "1 Nb at 1.84 Å and 2 Ba at 2.66 to 2.71 Å", "nearest_other_atom_there": "O at 2.70 Å", "nearest_Nb_there_had_they_not_moved": "1.72 Å", "nearest_Nb_when_it_is_on_its_lattice_site": "2 at 1.96 Å"}, "size_correction_in_the_barrier_eV": -0.01, "by_the_learned_potential_alone": {"barrier_in_all_three_directions_eV": 1.78, "energies_along_the_limiting_hop_without_size_correction_eV": [1.35, 1.39, 1.53, 1.73, 1.82, 1.67, 1.48], "limiting_hop_bows_by_Å": 0.2}}, "ground_state": {"method": "r²SCAN", "program": "dft", "energy_above_hull_meV_per_atom": 7, "magnetic_order": "none"}, "notes_on_the_results": {"notes": ["The supercell has 108 atoms and repeats every 10.3 Å, with the crystal's lattice held. The vacancy is made by removing O²⁻, against a uniform background charge, so no polaron goes with it. PET-MAD was tried first, but didn't reach the saddle of a hop that might decide the barrier.", "As the potential relaxes it, without DFT, the vacancy can rest in several forms. The lowest turned up only along one of the paths, and is at O4. Another, which is 0.27 eV higher, is at O4 too, with the atoms round it relaxed differently. Another, which is 0.75 eV higher, is at O3. Another, which is 1.39 eV higher, is at O1. Another, which is 1.42 eV higher, is at O5.", "The path also needs 1 other kind of hop, with a lower saddle, which this calculation left to the potential.", "On the potential's vacancy and saddle, r²SCAN found forces of 0.22 eV/Å (rms). Relaxing them in r²SCAN moved atoms by up to 0.09 Å. That took 1 step for the vacancy and 1 step for the saddle.", "Of 40 candidate hops, the potential has a finished band for 20. The search dropped 1 of the 40 beforehand, for lying over about 8 eV halfway or for sliding to another resting place. With no correction for the cell's size, it has the limiting hop's top at 1.82 eV. The lowest hops that this calculation left to the potential are one from O4 to O4, of 2.80 Å along c, with its top at 0.95 eV; one from O3 to O2, of 2.85 Å, at 1.76 eV; one from O3 to O3, of 3.04 Å in the bc plane, at 1.83 eV. Those with no finished band include one from O5 to O7, of 2.57 Å, whose roughly relaxed middle lies at 1.94 eV.", "The easiest path, which crosses the crystal along c, takes 1.49 eV without a size correction, by a calculation that rests partly on structures which only the potential PET-MAD relaxed.", "The remaining notes are on the crystal's structure and ground state.", "The crystal lies 7 meV per atom above another structure of this formula, a measured one (COD 1534920) in space group P2_1/c."]}, "run_times": {"this_property": ["The learned potential PET-MAD, relaxations and nudged elastic bands for a vacancy's hops, then single points of the smaller cell in PET-OMat (107 atoms, at least 14 paths, minima and saddles relaxed again with 323 atoms): 3.8 h on 16 vCPUs (AMD EPYC).", "The learned potential PET-OMat, relaxations and nudged elastic bands for a vacancy's hops, then single points of the smaller cell in PET-MAD (107 atoms, at least 20 paths, minima and saddles relaxed again with 323 atoms): 4.7 h on 16 vCPUs (AMD EPYC).", "The learned potential PET-OMat, finite-difference Hessian to precondition DFT's steps, 15 runs (107 atoms): 79 to 99 s each on 4 vCPUs (Intel Xeon), summing to 22 min.", "r²SCAN single point, 36 runs (107 atoms, 1 k-point, charged cell): 37 to 61 s each on 4 vCPUs (AMD EPYC), summing to 26 min.", "Together these used 139 vCPU-hours."]}}